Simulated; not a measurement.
{"formula": "BaMg3TiN4", "space_group": "Cm", "property": "point defect", "of": {"defect": "Ti vacancy"}, "method": {"name": "r²SCAN supercell at one k-point, searched from several starting structures in PBEsol, corrected for its size, and set against HSE06's band edges", "program": "VASP 6.6.1, with our DFT code for the band edges and the permittivity, and pydefect 0.10.1 for the correction"}, "notes": ["Charges from +4 to −4 were calculated, in a supercell of 72 atoms whose images lie 11.0 Å apart. There, at one mean-value k-point, away from Γ, VASP relaxed 76 defect structures with PBEsol, and then, with r²SCAN, the best at each charge that the defect held. A relaxation stops, often at its first step in the second functional, once it is predicted to gain under 4 meV more in the first or 8 meV in the second, and that gain is counted. One that runs out of steps may have up to 50 meV left. The size correction (after Kumagai and Oba) uses a static permittivity of 14.8 to 17.2 by axis.", "At a charge of −2 or above, the vacancy's holes can bond the anions around it in many ways. So further starting structures brought those anions together, or moved one towards the empty site. The most promising new structures, if any, were also relaxed in r²SCAN, and count where it finds them clearly lower. A still lower one isn't ruled out.", "The remaining notes are on the crystal's structure and ground state.", "The gap in r²SCAN is typically 20 to 30% too narrow, by our tests."], "caution": "Some of these results are doubtful; see the notes after them.", "structure": {"cell": {"a": 11.807, "b": 3.516, "c": 8.434, "beta": 134.28}, "sites": [["Ba", "2a", 0, 0, 0], ["Mg", "2a", 0.1848, 0, 0.5553], ["Mg", "2a", 0.3748, 0, 0.1948], ["Mg", "2a", 0.651, 0, 0.8303], ["Ti", "2a", 0.8204, 0, 0.4572], ["N", "2a", 0.2541, 0, 0.8546], ["N", "2a", 0.4044, 0, 0.6183], ["N", "2a", 0.62, 0, 0.3696], ["N", "2a", 0.7781, 0, 0.1967]], "relaxed_in": "r²SCAN", "starting_structure": "a calculated one, made by putting other elements into a structure from the Materials Project or the Crystallography Open Database and relaxing it with the learned potential PET-OMat"}, "values": {"host_band_gap_eV": 3.33, "stable_charges": [2, 1, -2, -3, -4], "further_charges_may_be_stable": true, "transition_levels": [{"charges": "+2/+1", "above_valence_band_eV": 1.16, "below_conduction_band_eV": 2.17}, {"charges": "+1/-2", "above_valence_band_eV": 1.45, "below_conduction_band_eV": 1.88}, {"charges": "-2/-3", "above_valence_band_eV": 1.6, "below_conduction_band_eV": 1.72}, {"charges": "-3/-4", "above_valence_band_eV": 2.37, "below_conduction_band_eV": 0.96}], "formation_energy_with_fermi_level_at_valence_band_top_eV": {"+2": 2.95, "+1": 4.11, "0": 5.59, "-1": 7.39, "-2": 8.47, "-3": 10.07, "-4": 12.44}, "formation_energy_with_fermi_level_in_mid_gap_eV": 5.08, "growth_for_these_energies": {"favours_the_defect": "most", "chemical_potentials_from_elements_at_0_K_eV": {"Ti": -3.62}, "in_equilibrium_with": ["N₂ gas at 1000 K and 1 bar", "solid Mg₃N₂ from the Materials Project", "solid Ba₅Ti₂N₆ from the Materials Project"]}, "opposite_growth": {"chemical_potentials_from_elements_at_0_K_eV": {"Ti": -1.85}, "in_equilibrium_with": ["elemental Ba", "solid BaMg₂ from the Materials Project", "solid MgTiN₂ from the Materials Project"], "adds_to_formation_energy_eV": 1.76}, "unpaired_electrons": {"+2": 0, "+1": 1, "-2": 2, "-3": 1, "-4": 0}, "capture_of_a_carrier": {"charge_before": -2, "captures": "electron", "zero_phonon_line_eV": 1.72, "relaxation_energy_eV": 0.54, "mean_phonon_energy_meV": 46, "huang_rhys_factor": 11.8, "classical_barrier_to_nonradiative_capture_eV": 0.64, "emission_peak_if_radiative_eV": 1.18, "emission_width_at_300_K_eV": 0.44}}, "ground_state": {"method": "r²SCAN", "program": "our DFT code", "energy_above_hull_meV_per_atom": 0, "magnetic_order": "none"}, "notes_on_the_results": {"notes": ["Aligned by the mean electrostatic potential, HSE06's valence-band top lies 0.51 eV below r²SCAN's, and its conduction-band bottom 0.21 eV above r²SCAN's, whose gap is 2.61 eV with the supercell's settings. Unless it is said below, a deep level stays put while those edges move, so its depth changes by that edge's shift.", "The level (+1/−2) takes more than one electron at once (negative U), and there the charge 0 lies 0.03 eV higher and −1 lies 0.38 eV higher.", "At a charge of −4, its 4 nearest N (at first 1.88 to 2.01 Å away) move about 0.35 Å outwards. At a charge of −3, with one unpaired electron and 72% of the atoms' spin on one N, its 4 nearest N (at first 1.88 to 2.01 Å away) move about 0.35 Å outwards. At a charge of −2, with two unpaired electrons and 73% of the atoms' spin on two N, its 4 nearest N (at first 1.88 to 2.01 Å away) move about 0.35 Å outwards. At a charge of +1, with one unpaired electron and 51% of the atoms' spin on two N, one N atom nearby moves 2.0 Å, into the empty site, and then has 1 N at 1.18 Å. At a charge of +2, one N atom nearby moves 2.1 Å, into the empty site, and then has 2 N at 1.33 to 1.35 Å.", "At a charge of −2 the defect can capture an electron from the conduction-band bottom, which frees 1.72 eV. The atoms then move, by 2.1 amu^½ Å in mass-weighted distance, and give 0.54 eV to phonons, so the emission peaks at 1.18 eV. Of that relaxation, 0.19 eV is the correction for the cell's size, mostly for the ions' polarisation beyond it. The motion and its forces are only those within the cell. By the forces that set off that motion, the phonons' mean energy is 46 meV, and so the Huang–Rhys factor is 12. That makes the band 0.37 eV wide at half its height in the cold, and 0.44 eV at 300 K. The two states' parabolas cross 0.64 eV up, which is the classical barrier to capture without light. Any error in HSE06's gap passes into these energies. Stiff modes rule the phonons' mean energy, so the Huang–Rhys factor is a lower bound. In our tests in GaN, this method's emission peaks were 0.15 to 0.9 eV too low.", "At a charge of +4, but for the move of the valence-band top to HSE06's, holes are bound hardly more deeply than in the perfect crystal, if at all, and may lie on the host. So that charge isn't counted. With the Fermi level at the conduction-band bottom, Mg on Ti's site and a distant vacancy of Mg together cost 1.6 eV less, so there this vacancy may turn into such a pair. Whether a charge more positive than +2 is stable isn't known, since that turns on an energy that this method can't give.", "These numbers aren't settled, and are only for information. With the Fermi level at the valence-band top, the formation energy came out at 2.21 eV at a charge of +4 and 2.72 eV at +3. Counted from the valence-band top, the runs put the level (+4/+2) at 0.37 eV.", "N₂ is taken as no richer than at 1000 K and 1 bar, and all else is at 0 K. With the Fermi level less than 0.22 eV below the conduction-band bottom its energy is below zero, so it would form until it had pushed the Fermi level back.", "The size correction reaches 2.6 eV, so the energy at a charge of −3 and −4 is less sure. Each charge's spin was chosen at a k-point that splits degenerate levels, and in PBEsol unless another came close there, so a higher one may be the true one. Only the nearest neighbours are listed, so longer bonds may be left out. HSE06 often makes so wide a gap too narrow, by a few tenths of an eV or, in the widest, by over 2 eV, so levels may lie further from one edge or both than is given, and one just inside the true gap may be missed. The edges' error also passes into the formation energies of charged states, and of those with a shallow or localised carrier."], "on_the_method": {"known_error": "This sort of defect wasn't checked systematically, but donors' levels deeper than 0.1 eV were 0.4 eV from measured ones on average, and anion vacancies' 0.6 eV; formation energies were 0.5 eV off for Schottky and Frenkel pairs, nearly all in halides, and a like calculation of neutral oxygen vacancies was 0.8 eV off."}}, "run_times": {"this_property": ["Our DFT code, r²SCAN single point (9 atoms, 81 k-points): 16 s on 4 vCPUs (Intel Xeon).", "Our DFT code, HSE06 single point with band energies (9 atoms, 81 k-points, bands at 8 k-points): 83 s on 16 vCPUs (AMD EPYC).", "Our DFT code, r²SCAN single point with band energies (9 atoms, 192 k-points, bands at 4 k-points): 18 s on 4 vCPUs (Intel Xeon).", "Our DFT code, r²SCAN DFPT Γ-point phonons, permittivity and Born charges with their ground state (9 atoms, 144 k-points, further k-points of its own for the field's response): 22 s on 16 vCPUs (AMD EPYC).", "pydefect, finite-size charge corrections, 79 runs: 1 to 4 s each on 4 vCPUs, summing to 3.1 min.", "Its runs, timed or not, include those on the perfect crystal, and any on an element, but not those behind its hull of competing phases."]}}